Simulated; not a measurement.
{"formula": "ScSe2", "space_group": "C2/m", "property": "point defect", "of": {"defect": "S on Se's site", "site": ["Se", "4i", 0.1872, 0, 0.7228]}, "method": {"name": "HSE06 supercell at one k-point, with the atoms held where r²SCAN left them after a search in PBEsol, and corrected for its size", "program": "VASP 6.6.1, with our DFT code for the band gap and the permittivities, and pydefect 0.10.1 for the correction"}, "notes": ["An electron that might trap itself beside it wasn't sought. Only the nearest neighbours are listed, so longer bonds may be left out."], "caution": "The crystal's structure or ground state is in some doubt; see the notes after the results.", "values": {"host_band_gap_eV": 0.9, "stable_charges": [0], "transition_levels": []}, "structure": {"cell": {"a": 14.258, "b": 3.891, "c": 5.368, "beta": 99.61}, "sites": [["Sc", "4i", 0.1761, 0, 0.2168], ["Se", "4i", 0.1872, 0, 0.7228], ["Se", "4i", 0.459, 0, 0.7884]], "relaxed_in": "r²SCAN", "starting_structure": "a calculated one from the Alexandria database"}, "ground_state": {"method": "r²SCAN", "program": "our DFT code", "energy_above_hull_meV_per_atom": 58, "magnetic_order": "none"}, "notes_on_the_results": {"notes": ["Charges from +2 to −2 were calculated, in a supercell of 48 atoms whose images lie 9.5 Å apart. There, at one mean-value k-point, away from Γ, VASP relaxed 16 defect structures with PBEsol, and then, with r²SCAN, the best at each charge that the defect held. A relaxation stops, often at its first step in the second functional, once it is predicted to gain under 4 meV more in the first or 8 meV in the second, and that gain is counted. One that runs out of steps may have up to 50 meV left. The size correction (after Kumagai and Oba) uses a static permittivity of 12 to 24 by axis. Of two sites it is on the one that is lowest at a charge of 0, by 0.18 eV in PBEsol. Its other charges were started only there, and on another site its levels may differ.", "VASP then ran HSE06 on two of the defect's structures and on the perfect cell, with the atoms held. Those are the states that were stable in r²SCAN or might become so, and the hybrid hasn't tested any other charge. The valence-band top is the perfect cell's highest level, moved by r²SCAN's step from its k-point to the true top, and the gap of 0.9 eV is HSE06's by our DFT code.", "The defect is neutral at every Fermi level, with no level found in the gap. No positive state was found to be stable in the gap. No negative state was found to be stable in the gap (though the crossing (0/−2) lies only 0.10 eV inside the conduction band).", "Counting from the valence-band top, the study from r²SCAN's energies, in the same gap, has no level in the gap.", "At a charge of 0, it has 4 Sc at 2.60 to 2.65 Å, where Se had 4 Sc at 2.68 to 2.73 Å.", "The remaining notes are on the crystal's structure and ground state.", "In r²SCAN, a gap as narrow as this crystal's is often half the real one, or less."], "on_the_method": {"known_error": "This sort of defect wasn't checked systematically, but donors' levels deeper than 0.1 eV were 0.3 eV from measured ones on average, and anion vacancies' 0.5 eV."}}, "run_times": {"this_property": ["Our DFT code, r²SCAN single point (6 atoms, 72 k-points): 6 s on 4 vCPUs (AMD EPYC).", "Our DFT code, HSE06 single point with band energies (6 atoms, 135 k-points, bands at 6 k-points): 2.0 min on 16 vCPUs (AMD EPYC).", "Our DFT code, r²SCAN single point with band energies (6 atoms, 144 k-points, bands at 4 k-points): 7 s on 4 vCPUs (AMD EPYC).", "Our DFT code, r²SCAN DFPT Γ-point phonons, permittivity and Born charges with their ground state (6 atoms, 162 k-points, further k-points of its own for the field's response): 33 s on 16 vCPUs (AMD EPYC).", "pydefect, finite-size charge corrections, 15 runs: 2 to 3 s each on 4 vCPUs (AMD EPYC), summing to 34 s.", "Its runs, timed or not, include those on the perfect crystal, and the semilocal search for the defect's structures."]}}